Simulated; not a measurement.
{"formula": "InF3", "space_group": "Pm-3m", "property": "Seebeck coefficient against doping and temperature", "of": {"carriers": "electrons"}, "method": {"name": "Boltzmann equation at a constant relaxation time, on HSE06's bands with spin–orbit coupling, as our own script fitted them to its levels and r²SCAN's", "program": "The DFT code and BoltzTraP2 26.3.1", "known_error": "In our only tests with gaps over 1 eV in r²SCAN, on three oxides and TiCoSb, whose gaps reach 2.2 eV, it fell short of all 14 measured coefficients, typically by a third."}, "notes": ["BoltzTraP2 interpolated the bands from 109 k-points that symmetry leaves distinct, and misses further points near the edges by about 3 meV.", "Each mass is that of one parabolic band with as many electrons and the same conductivity or Seebeck coefficient.", "While one sign of carrier conducts, the coefficient depends on how the relaxation time changes with energy, and not on its length. The second set of values has scattering in proportion to the density of states, which in doped crystals missed measurements by more, nearly always falling short, and sometimes had the wrong sign.", "The highest power factor is sought among the dopings of 10¹⁷ to 10²¹ per cm³ that give the coefficient the carriers' own sign, and leave the Fermi level within 0.5 eV of the gap.", "Doping only moves the Fermi level in the static crystal's bands, which is crude at 10²¹ per cm³. Phonon drag and polarons are left out, and whether the crystal can be so doped or so heated isn't calculated.", "The remaining notes are on the crystal's structure and ground state.", "The gap of a halide in r²SCAN is typically 25 to 35% too narrow, by our tests."], "caution": "Some of these results are doubtful; see the notes after them.", "values": {"net_doping_per_cm3": [1e+18, 1e+19, 1e+20, 1e+21], "seebeck_coefficient_microvolt_per_K": {"300 K": [-386, -196, -59, null], "600 K": [-475, -280, -110, null], "900 K": [-528, -331, -150, null]}, "seebeck_coefficient_with_scattering_by_density_of_states_microvolt_per_K": {"300 K": [-338, -156, -39, null], "600 K": [-428, -235, -78, null], "900 K": [-480, -285, -112, null]}, "conductivity_over_relaxation_time_1e18_per_ohm_m_s": {"300 K": [0.065, 0.65, 6.3, null], "600 K": [0.064, 0.64, 6.3, null], "900 K": [0.063, 0.63, 6.2, null]}, "fermi_level_above_the_conduction_band_bottom_eV": {"300 K": [-0.05, 0.02, 0.18, null], "600 K": [-0.15, -0.03, 0.17, null], "900 K": [-0.28, -0.1, 0.14, null]}, "conductivity_mass_in_electron_masses": {"300 K": [0.43, 0.44, 0.45, null], "600 K": [0.44, 0.44, 0.45, null], "900 K": [0.45, 0.45, 0.46, null]}, "seebeck_mass_in_electron_masses": {"300 K": [0.43, 0.43, 0.43, null], "600 K": [0.43, 0.43, 0.44, null], "900 K": [0.43, 0.43, 0.44, null]}, "highest_power_factor_over_relaxation_time_1e10_W_per_m_K2_s": {"300 K": 2.7, "600 K": 7.7, "900 K": 14}, "doping_at_that_power_factor_per_cm3": {"300 K": 3e+19, "600 K": 7e+19, "900 K": 1e+20}, "seebeck_coefficient_at_that_power_factor_microvolt_per_K": {"300 K": -130, "600 K": -131, "900 K": -132}, "gap_of_these_bands_eV": 6.13}, "structure": {"cell": {"a": 4.136}, "sites": [["In", "1a", 0, 0, 0], ["F", "3d", 0.5, 0, 0]], "relaxed_in": "r²SCAN", "starting_structure": "a calculated one from the Open Quantum Materials Database"}, "ground_state": {"method": "r²SCAN", "program": "dft", "energy_above_hull_meV_per_atom": 18, "magnetic_order": "none"}, "notes_on_the_results": {"notes": ["The bands are r²SCAN's, corrected by a fit to HSE06's own levels at 78 k-points. Near the edges the fit misses a point that is left out of it by about 20 meV, on average.", "The bands have a gap of 6.13 eV, against a gap of 4.90 eV in r²SCAN with spin–orbit coupling.", "Within 0.3 eV of their bottom, the conduction bands have minima at Γ (one valley). Near the valence band's top the fit misses one of HSE06's own levels by 33 meV.", "A null Seebeck coefficient at one doping is where the Fermi level would lie over 0.5 eV beyond the gap, which wasn't calculated.", "The remaining notes are on the crystal's structure and ground state.", "The crystal's relaxation began in space group R-3m with 4 atoms in the primitive cell, and ended within 0.03 Å of the higher symmetry of space group Pm-3m.", "The crystal lies 18 meV per atom above another structure of this formula, a measured one (COD 1535574) in space group R-3c."]}, "run_times": {"this_property": ["r²SCAN+SOC single point with band energies, 5 runs (4 atoms, 128 k-points): from 6 s (bands at 10 k-points) to 15 s (bands at 103 k-points) on 4 vCPUs (Intel Xeon), summing to 48 s.", "Gaussian-process model of a hybrid's correction to the bands, 4 runs: 1 to 2 s each on 4 vCPUs (Intel Xeon), summing to 5 s.", "HSE06+SOC single point with band energies, 3 runs (4 atoms, 5×5×5 k-mesh, light settings): from 12 s (bands at 28 k-points) to 41 s (bands at 20 k-points) on 16 vCPUs, summing to 85 s.", "BoltzTraP2, band interpolation and Boltzmann transport (4 atoms, 7 bands, 109 irreducible k-points): 7 s on 4 vCPUs (Intel Xeon).", "BoltzTraP2, band interpolation and search for valleys (4 atoms, 7 bands, 109 irreducible k-points): 3 s on 4 vCPUs (Intel Xeon).", "Together these used 27 vCPU-minutes."]}}